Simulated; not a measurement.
{"formula": "Cs2Hf(BO3)2", "space_group": "R-3m", "property": "effective masses", "method": {"name": "r²SCAN+rVV10 without spin–orbit coupling or phonons, as the bare bands' conductivity masses, averaged over each edge's carriers at 300 K", "program": "The DFT code and BoltzTraP2 26.3.1", "known_error": "In our tests against HSE06 with spin–orbit coupling, r²SCAN's mean masses were 8% off for the electrons of 12 semiconductors and 13% off for the holes of nine, which were mostly too light."}, "notes": ["A carrier's mass is the harmonic mean over directions.", "The distance to the next band is the least at one k-point, among the states within 0.1 eV of the edge.", "Values are capped at 50 mₑ. A heavier mass is only rough, and the interpolation's noise can make it far too light.", "The remaining notes are on the crystal's structure and ground state.", "The gap in r²SCAN+rVV10 is typically 20 to 30% too narrow, by our tests."], "caution": "The crystal's structure or ground state is in some doubt; see the notes after the results.", "structure": {"cell": {"a": 5.354, "c": 20.263}, "sites": [["Cs", "6c", 0, 0, 0.2119], ["Hf", "3a", 0, 0, 0], ["B", "6c", 0, 0, 0.3905], ["O", "18h", 0.1489, 0.8511, 0.608]], "relaxed_in": "r²SCAN+rVV10", "starting_structure": "a calculated one, made by putting other elements into a structure from the Materials Project or the Crystallography Open Database and relaxing it with the learned potential PET-OMat"}, "values": {"electron_mass_mₑ": 0.88, "electron_masses_by_direction_mₑ": {"in the ab plane": 0.77, "along c": 1.2}, "electron_density_of_states_mass_mₑ": 0.88, "effective_density_of_conduction_states_at_300_K_per_cm3": 2.1e+19, "conduction_bottom_at": "Γ", "distance_to_the_next_conduction_band_eV": 0.57, "hole_mass_mₑ": 1.9, "hole_masses_by_direction_mₑ": {"in the ab plane": 1.3, "along c": "over 50"}, "hole_density_of_states_mass_mₑ": 3.6, "effective_density_of_valence_states_at_300_K_per_cm3": 1.7e+20, "valence_top_at": "Γ", "distance_to_the_next_valence_band_eV": 0.38}, "ground_state": {"method": "r²SCAN+rVV10", "program": "dft", "energy_above_hull_meV_per_atom": 0, "magnetic_order": "none"}, "notes_on_the_results": {"notes": ["Holes, whose edge lies at Γ: 1.27 mₑ in the ab plane and 1200 along c, with a harmonic mean of 1.91. Their density-of-states mass, with all bands and valleys, is 3.63 mₑ. At the edge's own wavevector, the next band lies 0.39 eV lower. Among the states within 0.1 eV of the edge, that vertical distance falls to about 0.38 eV.", "The remaining notes are on the crystal's structure and ground state.", "The crystal's strongest bonds, judged by their lengths, formed layers before its relaxation, and now form a three-dimensional network."]}, "run_times": {"this_property": ["r²SCAN+rVV10 single point with band energies (11 atoms, 108 k-points, bands at 40 k-points): 9 s on 4 vCPUs (AMD EPYC).", "r²SCAN+rVV10 single point with band energies, 4 runs (11 atoms, 108 k-points): from 6 s (bands at 100 k-points) to 9 s (bands at 320 k-points) on 16 vCPUs (AMD EPYC), summing to 30 s.", "BoltzTraP2, band interpolation and Boltzmann transport (11 atoms, 3 bands, 223 irreducible k-points): 3 s on 4 vCPUs (Intel Xeon).", "Together these used 8.8 vCPU-minutes."]}}